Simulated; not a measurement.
{"formula": "WO3", "space_group": "P-1", "property": "infrared spectrum", "method": {"name": "r²SCAN, from the harmonic vibrations at Γ and the Born charges", "program": "dft", "known_error": "In our tests of r²SCAN on 200 measured infrared and Raman lines of 41 crystals, half of the frequencies were within 1.6% and nine in ten within 7%, soft ones worst, but no intensity was compared with a measurement."}, "notes": ["By symmetry, the optical modes are 48Ag, seen in Raman spectra alone; and 45Au, seen in infrared spectra alone.", "Only a few kinds of bond are examined in naming a mode's motion, so it may also stretch others.", "The lines are at their harmonic, transverse frequencies. Stability away from Γ wasn't calculated. Intensities are areas, averaged over directions and for a mole of the formula as it's written. A relative one has the largest as 100, and is null where symmetry forbids the line. Only the main shares of the kinetic energy are given.", "The values leave out spin–orbit coupling.", "The remaining notes are on the crystal's structure and ground state.", "The gap in r²SCAN is typically 20 to 30% too narrow, by our tests."], "structure": {"cell": {"a": 7.361, "b": 7.525, "c": 7.734, "alpha": 89.02, "beta": 89.31, "gamma": 89.33}, "sites": [["W", "2i", 0.2429, 0.022, 0.284], ["W", "2i", 0.2488, 0.5244, 0.2167], ["W", "2i", 0.2514, 0.5292, 0.7192], ["W", "2i", 0.257, 0.0267, 0.7815], ["O", "2i", -0.0001, 0.9667, 0.2828], ["O", "2i", 0.0019, 0.4663, 0.7805], ["O", "2i", 0.2178, 0.5351, 0.4947], ["O", "2i", 0.2154, 0.0342, 1.0052], ["O", "2i", 0.2169, 0.2586, 0.276], ["O", "2i", 0.214, 0.7588, 0.7693], ["O", "2i", 0.2855, 0.7589, 0.2246], ["O", "2i", 0.2835, 0.2585, 0.731], ["O", "2i", 0.2823, 0.488, 0.9947], ["O", "2i", 0.2843, 0.9871, 0.5054], ["O", "2i", 0.4979, 0.4655, 0.282], ["O", "2i", 0.4996, 0.0331, 0.2153]], "relaxed_in": "r²SCAN", "starting_structure": "a measured one from the Crystallography Open Database"}, "values": {"infrared_active_lines": 45, "strongest_line_cm-1": 614, "its_intensity_km_per_mol": 1961, "total_intensity_km_per_mol": 9071, "highest_polar_longitudinal_frequency_cm-1": 1047, "lines": [{"frequency_cm-1": 48, "symmetry": "Ag", "relative_intensity": null, "raman_active": true, "kinetic_energy": "W 64%, O 36%"}, {"frequency_cm-1": 51, "symmetry": "Au", "relative_intensity": 0, "raman_active": false, "kinetic_energy": "W 94%"}, {"frequency_cm-1": 59, "symmetry": "Ag", "relative_intensity": null, "raman_active": true, "kinetic_energy": "W 86%"}, {"frequency_cm-1": 61, "symmetry": "Ag", "relative_intensity": null, "raman_active": true, "kinetic_energy": "W 77%, O 23%"}, {"frequency_cm-1": 65, "symmetry": "Au", "relative_intensity": 0, "raman_active": false, "kinetic_energy": "O 73%, W 27%"}, {"frequency_cm-1": 68, "symmetry": "Ag", "relative_intensity": null, "raman_active": true, "kinetic_energy": "W 76%, O 24%"}, {"frequency_cm-1": 79, "symmetry": "Ag", "relative_intensity": null, "raman_active": true, "kinetic_energy": "O 62%, W 38%"}, {"frequency_cm-1": 81, "symmetry": "Au", "relative_intensity": 0, "raman_active": false, "kinetic_energy": "W 76%, O 24%"}, {"frequency_cm-1": 84, "symmetry": "Ag", "relative_intensity": null, "raman_active": true, "kinetic_energy": "W 76%, O 24%"}, {"frequency_cm-1": 93, "symmetry": "Ag", "relative_intensity": null, "raman_active": true, "kinetic_energy": "O 55%, W 45%"}, {"frequency_cm-1": 110, "symmetry": "Au", "relative_intensity": 0, "raman_active": false, "kinetic_energy": "W 75%, O 25%"}, {"frequency_cm-1": 113, "symmetry": "Ag", "relative_intensity": null, "raman_active": true, "kinetic_energy": "O 91%"}, {"frequency_cm-1": 129, "symmetry": "Au", "relative_intensity": 6, "raman_active": false, "kinetic_energy": "O 94%"}, {"frequency_cm-1": 136, "symmetry": "Ag", "relative_intensity": null, "raman_active": true, "kinetic_energy": "W 72%, O 28%"}, {"frequency_cm-1": 153, "symmetry": "Au", "relative_intensity": 66, "raman_active": false, "kinetic_energy": "O 56%, W 44%"}, {"frequency_cm-1": 170, "symmetry": "Ag", "relative_intensity": null, "raman_active": true, "kinetic_energy": "W 51%, O 49%"}, {"frequency_cm-1": 171, "symmetry": "Ag", "relative_intensity": null, "raman_active": true, "kinetic_energy": "O 61%, W 39%"}, {"frequency_cm-1": 180, "symmetry": "Au", "relative_intensity": 4, "raman_active": false, "kinetic_energy": "W 69%, O 31%"}, {"frequency_cm-1": 188, "symmetry": "Ag", "relative_intensity": null, "raman_active": true, "kinetic_energy": "W 72%, O 28%"}, {"frequency_cm-1": 192, "symmetry": "Ag", "relative_intensity": null, "raman_active": true, "kinetic_energy": "O 52%, W 48%"}, {"frequency_cm-1": 194, "symmetry": "Au", "relative_intensity": 0, "raman_active": false, "kinetic_energy": "W 69%, O 31%"}, {"frequency_cm-1": 199, "symmetry": "Ag", "relative_intensity": null, "raman_active": true, "kinetic_energy": "W 58%, O 42%"}, {"frequency_cm-1": 212, "symmetry": "Ag", "relative_intensity": null, "raman_active": true, "kinetic_energy": "W 61%, O 39%"}, {"frequency_cm-1": 220, "symmetry": "Au", "relative_intensity": 4, "raman_active": false, "kinetic_energy": "W 57%, O 43%"}, {"frequency_cm-1": 220, "symmetry": "Ag", "relative_intensity": null, "raman_active": true, "kinetic_energy": "W 63%, O 37%"}, {"frequency_cm-1": 224, "symmetry": "Au", "relative_intensity": 3, "raman_active": false, "kinetic_energy": "O 58%, W 42%"}, {"frequency_cm-1": 226, "symmetry": "Au", "relative_intensity": 5, "raman_active": false, "kinetic_energy": "W 51%, O 49%"}, {"frequency_cm-1": 240, "symmetry": "Au", "relative_intensity": 0, "raman_active": false, "kinetic_energy": "O 60%, W 40%"}, {"frequency_cm-1": 246, "symmetry": "Ag", "relative_intensity": null, "raman_active": true, "kinetic_energy": "O 86%"}, {"frequency_cm-1": 247, "symmetry": "Au", "relative_intensity": 11, "raman_active": false, "kinetic_energy": "O 64%, W 36%"}, {"frequency_cm-1": 263, "symmetry": "Au", "relative_intensity": 10, "raman_active": false, "kinetic_energy": "O 91%"}, {"frequency_cm-1": 265, "symmetry": "Ag", "relative_intensity": null, "raman_active": true, "kinetic_energy": "O 87%"}, {"frequency_cm-1": 269, "symmetry": "Au", "relative_intensity": 14, "raman_active": false, "kinetic_energy": "O 73%, W 27%"}, {"frequency_cm-1": 273, "symmetry": "Ag", "relative_intensity": null, "raman_active": true, "kinetic_energy": "O 87%"}, {"frequency_cm-1": 278, "symmetry": "Au", "relative_intensity": 5, "raman_active": false, "kinetic_energy": "O 94%"}, {"frequency_cm-1": 280, "symmetry": "Ag", "relative_intensity": null, "raman_active": true, "kinetic_energy": "O 92%"}, {"frequency_cm-1": 283, "symmetry": "Au", "relative_intensity": 4, "raman_active": false, "kinetic_energy": "O 85%, W 15%"}, {"frequency_cm-1": 293, "symmetry": "Au", "relative_intensity": 3, "raman_active": false, "kinetic_energy": "O 87%"}, {"frequency_cm-1": 296, "symmetry": "Ag", "relative_intensity": null, "raman_active": true, "kinetic_energy": "O 93%"}, {"frequency_cm-1": 307, "symmetry": "Au", "relative_intensity": 2, "raman_active": false, "kinetic_energy": "O 95%"}, {"frequency_cm-1": 314, "symmetry": "Au", "relative_intensity": 1, "raman_active": false, "kinetic_energy": "O 97%"}, {"frequency_cm-1": 315, "symmetry": "Ag", "relative_intensity": null, "raman_active": true, "kinetic_energy": "O 82%, W 18%"}, {"frequency_cm-1": 322, "symmetry": "Ag", "relative_intensity": null, "raman_active": true, "kinetic_energy": "O 96%"}, {"frequency_cm-1": 324, "symmetry": "Au", "relative_intensity": 2, "raman_active": false, "kinetic_energy": "O 94%"}, {"frequency_cm-1": 326, "symmetry": "Ag", "relative_intensity": null, "raman_active": true, "kinetic_energy": "O 97%"}, {"frequency_cm-1": 328, "symmetry": "Au", "relative_intensity": 4, "raman_active": false, "kinetic_energy": "O 94%"}, {"frequency_cm-1": 333, "symmetry": "Ag", "relative_intensity": null, "raman_active": true, "kinetic_energy": "O 93%"}, {"frequency_cm-1": 334, "symmetry": "Ag", "relative_intensity": null, "raman_active": true, "kinetic_energy": "O 91%"}, {"frequency_cm-1": 339, "symmetry": "Au", "relative_intensity": 0, "raman_active": false, "kinetic_energy": "O 91%"}, {"frequency_cm-1": 345, "symmetry": "Au", "relative_intensity": 4, "raman_active": false, "kinetic_energy": "O 87%"}, {"frequency_cm-1": 350, "symmetry": "Au", "relative_intensity": 4, "raman_active": false, "kinetic_energy": "O 93%"}, {"frequency_cm-1": 352, "symmetry": "Au", "relative_intensity": 2, "raman_active": false, "kinetic_energy": "O 95%"}, {"frequency_cm-1": 355, "symmetry": "Ag", "relative_intensity": null, "raman_active": true, "kinetic_energy": "O 92%"}, {"frequency_cm-1": 358, "symmetry": "Au", "relative_intensity": 1, "raman_active": false, "kinetic_energy": "O 90%"}, {"frequency_cm-1": 361, "symmetry": "Ag", "relative_intensity": null, "raman_active": true, "kinetic_energy": "O 94%"}, {"frequency_cm-1": 367, "symmetry": "Au", "relative_intensity": 1, "raman_active": false, "kinetic_energy": "O 82%, W 18%"}, {"frequency_cm-1": 369, "symmetry": "Ag", "relative_intensity": null, "raman_active": true, "kinetic_energy": "O 78%, W 22%"}, {"frequency_cm-1": 373, "symmetry": "Au", "relative_intensity": 12, "raman_active": false, "kinetic_energy": "O 74%, W 26%"}, {"frequency_cm-1": 379, "symmetry": "Ag", "relative_intensity": null, "raman_active": true, "kinetic_energy": "O 82%, W 18%"}, {"frequency_cm-1": 393, "symmetry": "Au", "relative_intensity": 1, "raman_active": false, "kinetic_energy": "O 75%, W 25%"}, {"frequency_cm-1": 409, "symmetry": "Au", "relative_intensity": 0, "raman_active": false, "kinetic_energy": "O 69%, W 31%"}, {"frequency_cm-1": 414, "symmetry": "Ag", "relative_intensity": null, "raman_active": true, "kinetic_energy": "O 69%, W 31%"}, {"frequency_cm-1": 425, "symmetry": "Ag", "relative_intensity": null, "raman_active": true, "kinetic_energy": "O 99%"}, {"frequency_cm-1": 433, "symmetry": "Ag", "relative_intensity": null, "raman_active": true, "kinetic_energy": "O 78%, W 22%"}, {"frequency_cm-1": 435, "symmetry": "Au", "relative_intensity": 0, "raman_active": false, "kinetic_energy": "O 99%"}, {"frequency_cm-1": 435, "symmetry": "Ag", "relative_intensity": null, "raman_active": true, "kinetic_energy": "O 88%"}, {"frequency_cm-1": 442, "symmetry": "Ag", "relative_intensity": null, "raman_active": true, "kinetic_energy": "O 99%"}, {"frequency_cm-1": 457, "symmetry": "Ag", "relative_intensity": null, "raman_active": true, "kinetic_energy": "O 100%"}, {"frequency_cm-1": 459, "symmetry": "Au", "relative_intensity": 0, "raman_active": false, "kinetic_energy": "O 100%"}, {"frequency_cm-1": 575, "symmetry": "Ag", "relative_intensity": null, "raman_active": true, "kinetic_energy": "O 99%", "motion": "stretches W–O"}, {"frequency_cm-1": 598, "symmetry": "Au", "relative_intensity": 0, "raman_active": false, "kinetic_energy": "O 99%", "motion": "stretches W–O"}, {"frequency_cm-1": 599, "symmetry": "Ag", "relative_intensity": null, "raman_active": true, "kinetic_energy": "O 99%", "motion": "stretches W–O"}, {"frequency_cm-1": 614, "symmetry": "Au", "relative_intensity": 100, "raman_active": false, "kinetic_energy": "O 99%", "motion": "stretches W–O"}, {"frequency_cm-1": 674, "symmetry": "Ag", "relative_intensity": null, "raman_active": true, "kinetic_energy": "O 97%", "motion": "stretches W–O"}, {"frequency_cm-1": 681, "symmetry": "Au", "relative_intensity": 58, "raman_active": false, "kinetic_energy": "O 97%", "motion": "stretches W–O"}, {"frequency_cm-1": 692, "symmetry": "Au", "relative_intensity": 45, "raman_active": false, "kinetic_energy": "O 97%", "motion": "stretches W–O"}, {"frequency_cm-1": 694, "symmetry": "Ag", "relative_intensity": null, "raman_active": true, "kinetic_energy": "O 97%", "motion": "stretches W–O"}, {"frequency_cm-1": 736, "symmetry": "Ag", "relative_intensity": null, "raman_active": true, "kinetic_energy": "O 93%", "motion": "stretches W–O"}, {"frequency_cm-1": 757, "symmetry": "Au", "relative_intensity": 6, "raman_active": false, "kinetic_energy": "O 93%", "motion": "stretches W–O"}, {"frequency_cm-1": 786, "symmetry": "Ag", "relative_intensity": null, "raman_active": true, "kinetic_energy": "O 95%", "motion": "stretches W–O"}, {"frequency_cm-1": 787, "symmetry": "Au", "relative_intensity": 75, "raman_active": false, "kinetic_energy": "O 95%", "motion": "stretches W–O"}, {"frequency_cm-1": 790, "symmetry": "Au", "relative_intensity": 8, "raman_active": false, "kinetic_energy": "O 96%", "motion": "stretches W–O"}, {"frequency_cm-1": 796, "symmetry": "Ag", "relative_intensity": null, "raman_active": true, "kinetic_energy": "O 96%", "motion": "stretches W–O"}, {"frequency_cm-1": 822, "symmetry": "Ag", "relative_intensity": null, "raman_active": true, "kinetic_energy": "O 92%", "motion": "stretches W–O"}, {"frequency_cm-1": 857, "symmetry": "Au", "relative_intensity": 0, "raman_active": false, "kinetic_energy": "O 91%", "motion": "stretches W–O"}, {"frequency_cm-1": 864, "symmetry": "Ag", "relative_intensity": null, "raman_active": true, "kinetic_energy": "O 90%", "motion": "stretches W–O"}, {"frequency_cm-1": 990, "symmetry": "Au", "relative_intensity": 0, "raman_active": false, "kinetic_energy": "O 100%", "motion": "stretches W–O"}, {"frequency_cm-1": 1006, "symmetry": "Ag", "relative_intensity": null, "raman_active": true, "kinetic_energy": "O 98%", "motion": "stretches W–O"}, {"frequency_cm-1": 1021, "symmetry": "Au", "relative_intensity": 0, "raman_active": false, "kinetic_energy": "O 96%", "motion": "stretches W–O"}, {"frequency_cm-1": 1042, "symmetry": "Au", "relative_intensity": 0, "raman_active": false, "kinetic_energy": "O 99%", "motion": "stretches W–O"}, {"frequency_cm-1": 1043, "symmetry": "Ag", "relative_intensity": null, "raman_active": true, "kinetic_energy": "O 98%", "motion": "stretches W–O"}, {"frequency_cm-1": 1046, "symmetry": "Au", "relative_intensity": 0, "raman_active": false, "kinetic_energy": "O 98%", "motion": "stretches W–O"}, {"frequency_cm-1": 1074, "symmetry": "Ag", "relative_intensity": null, "raman_active": true, "kinetic_energy": "O 99%", "motion": "stretches W–O"}]}, "ground_state": {"method": "r²SCAN", "program": "dft", "energy_above_hull_meV_per_atom": 0, "magnetic_order": "none"}, "notes_on_the_results": {"notes": ["The Born charges, as means over directions and each element's atoms, are 8.53 for W and −2.84 for O. A line's dipole needn't follow from the mean Born charges, since their principal values run from −7.41 to −0.92 for O."]}, "run_times": {"this_property": ["r²SCAN DFPT Γ-point phonons, permittivity and Born charges with their ground state (32 atoms, 36 k-points, further k-points of its own for the field's response): 4.0 min on 16 vCPUs (AMD EPYC)."]}}